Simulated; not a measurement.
{"formula": "Hf3Pt2Al4", "space_group": "C2/m", "property": "electric field gradients and quadrupole couplings", "method": {"name": "r²SCAN", "program": "dft", "known_error": "These runs use's own PAW data, which differ from the ground state's."}, "notes": ["The gradients are for atoms at rest. Vzz is the tensor's principal value of largest size. A coupling is the size of eQVzz/h, for the isotope's tabulated quadrupole moment Q (Stone, IAEA, INDC(NDS)-0833, 2021). A site's number counts its element's sites in the structure's order.", "Spin–orbit coupling is left out, which can move the gradients at and beside Hf and Pt. In our tests it moved some heavy elements' by next to nothing, and Bi's in Bi₂Se₃ by over half.", "We haven't compared a gradient at Pt with measurement, so the known error doesn't cover it."], "caution": "Some of these results are doubtful; see the notes after them.", "values": {"sites": {"Hf1": {"Vzz_1e21_V_per_m2": -23.5, "asymmetry": 0.9, "isotope": "177Hf", "quadrupole_coupling_size_MHz": 1911, "highest_NQR_line_MHz": 374}, "Hf2": {"Vzz_1e21_V_per_m2": -25.3, "asymmetry": 0.51, "isotope": "177Hf", "quadrupole_coupling_size_MHz": 2064, "highest_NQR_line_MHz": 430}, "Pt": {"Vzz_1e21_V_per_m2": -6.32, "asymmetry": 0.82, "Vzz_axis": "along b"}, "Al1": {"Vzz_1e21_V_per_m2": 2.36, "asymmetry": 0.86, "isotope": "27Al", "quadrupole_coupling_size_MHz": 8.37, "highest_NQR_line_MHz": 2.26}, "Al2": {"Vzz_1e21_V_per_m2": 2.58, "asymmetry": 0.79, "isotope": "27Al", "quadrupole_coupling_size_MHz": 9.13, "highest_NQR_line_MHz": 2.5}}}, "structure": {"cell": {"a": 9.695, "b": 4.405, "c": 8.398, "beta": 120.02}, "sites": [["Hf", "2a", 0, 0, 0], ["Hf", "4i", 0.3458, 0, 0.3196], ["Pt", "4i", 0.3884, 0, 0.7255], ["Al", "4i", 0.0952, 0, 0.4218], ["Al", "4i", 0.2935, 0, 0.9552]], "relaxed_in": "r²SCAN", "starting_structure": "a calculated one from the Alexandria database"}, "ground_state": {"method": "r²SCAN", "program": "dft", "energy_above_hull_meV_per_atom": 94, "magnetic_order": "none"}, "notes_on_the_results": {"notes": ["By Löwdin's projections in the DFT code, Pt's d orbitals hold 8.90 electrons, and dxy + dx²−y² − (dxz + dyz)/2 − dz² is +0.01, with z along the axis of Vzz. These counts move charge from anions to cations, so they compare only between sites with like neighbours, and to about 0.03 electron. A positive imbalance makes Vzz more positive, but uneven p orbitals, which aren't counted, often outweigh it.", "The gradient at Pt is what is left of large parts that cancel.", "At Hf1, Hf2, Al1 and Al2, a coarser mesh of k-points may change the gradient by up to a quarter, or by 0.04 × 10²¹ V/m² where it is small.", "Where the asymmetry is near 1, Vzz's sign and axis say little."]}, "run_times": {"this_property": ["r²SCAN single point with electric field gradients (9 atoms, 2,700 k-points): 75 s on 16 vCPUs (Intel Xeon).", "r²SCAN single point with electric field gradients on a coarser k-mesh as a check (9 atoms, 1,344 k-points): 2.1 min on 4 vCPUs (Intel Xeon).", "r²SCAN single point (9 atoms, 576 k-points): 15 s on 16 vCPUs (AMD EPYC).", "Together these used 32 vCPU-minutes."]}}